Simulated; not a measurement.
{"formula": "Ba2Nb2O7", "space_group": "Cmc2_1", "property": "relaxed structure and formation energy", "method": {"name": "r²SCAN", "program": "dft", "known_error": "On oxides and halides in our tests, it missed measured formation enthalpies by 0.07 eV per atom and volumes by 1% on average. Its competing phases and elements may have used one too. Put on one zero, their energies agreed within 0.13 meV per atom in nine of ten, but about one magnetic run in fifty ended in another state."}, "notes": ["A learned potential took the relaxation's first steps, and DFT finished it. No distortion of lower symmetry was looked for, except any that an order of spins or orbitals brings, so the crystal may be unstable against one.", "The hull is built from a list of measured and predicted phases of these elements, in the same method. Most of those were relaxed by a learned potential and then loosely by DFT, which in a few left the potential's cell as it was.", "In our tests the cohesive energies of 22 transition metals missed by 0.4 eV per atom on average, and a compound carries its elements' errors in proportion.", "A label such as Ba1 counts that element's sites, in the structure's order.", "The formation energy is relative to bcc Ba, bcc Nb and O₂ molecules.", "Our list of phases has no other structure of this formula, so none was compared.", "In a wide-gap oxide of Ti, V, Nb, Ta, Mo or W, the gap in r²SCAN is typically 0 to 15% below the measured edge of absorption, by our tests."], "values": {"formation_energy_eV_per_atom": -3.176, "energy_above_hull_meV_per_atom": 10, "cohesive_energy_eV_per_atom": 6.52, "band_gap_eV": 3.27, "gap_is_direct": false, "least_direct_gap_eV": 3.6, "density_g_per_cm3": 5.76, "volume_Å3_per_atom": 14.99, "magnetic_order": "none", "dimensions_of_bonding": 3, "is_polar": true, "nearest_neighbours_Å": {"Nb–O": 1.8, "Ba–O": 2.58}, "neighbours": {"Ba1": "12 O at 2.71 to 3.16 Å [BaO₁₂ cuboctahedron]", "Ba2": "9 O at 2.58 to 3.32 Å [1 more O at 3.59 Å]", "Nb1 and Nb2": "6 O (5 at 1.80 to 2.09 and 1 at 2.49 to 2.55 Å) [NbO₆ octahedron, uneven bonds, angles 75 to 104°]", "O1": "2 Nb at 2.03 Å (164° apart) and 3 Ba (1 at 2.85, 1 at 2.86 and 1 at 3.16 Å)", "O2 and O6": "2 Nb at 1.98 to 2.09 Å (149 to 160° apart) and 2 Ba at 2.71 to 2.98 Å", "O3 and O4": "1 Nb at 1.80 to 1.85 Å and 3 Ba at 2.58 to 2.93 Å", "O5": "2 Nb at 1.83 and 2.49 Å (170° apart) and 4 Ba (2 at 3.07 and 2 at 3.32 Å)", "O7": "2 Nb at 1.94 and 2.55 Å (175° apart) and 4 Ba (2 at 2.84 and 2 at 2.94 Å)"}, "shortest_distances_of_other_pairs_Å": {"Ba–Nb": 3.59, "Nb–Nb": 3.93}, "lowest_mixture_of_other_formulas": [{"formula": "Ba5Nb4O15", "space_group": "P-3m1", "share_of_atoms": 0.727, "formation_energy_eV_per_atom": -3.21, "structure_is_from": "the Materials Project"}, {"formula": "BaNb2O6", "space_group": "P2_1/c", "share_of_atoms": 0.273, "formation_energy_eV_per_atom": -3.121, "structure_is_from": "the Materials Project"}], "energy_above_that_mixture_meV_per_atom": 10}, "structure": {"cell": {"a": 4.018, "b": 27.277, "c": 6.019}, "sites": [["Ba", "4a", 0, 0.0514, 0], ["Ba", "4a", 0, 0.2008, 0.4276], ["Nb", "4a", 0, 0.3364, 0.451], ["Nb", "4a", 0, 0.4389, 0.9934], ["O", "4a", 0, 0.0531, 0.5242], ["O", "4a", 0, 0.1527, 0.9833], ["O", "4a", 0, 0.2873, 0.6632], ["O", "4a", 0, 0.2968, 0.2116], ["O", "4a", 0, 0.3906, 0.7828], ["O", "4a", 0, 0.403, 0.2788], ["O", "4a", 0, 0.4941, 0.7899]], "relaxed_in": "r²SCAN", "before_relaxation": {"source": "a guess, made by putting other elements into another crystal's structure, and relaxing or resizing it with learned potentials", "space_group": "Cmc2_1", "cell": {"a": 3.983, "b": 27.447, "c": 6.11}, "sites": [["Ba", "4a", 0, 0.0505, 0], ["Ba", "4a", 0, 0.2005, 0.3967], ["Nb", "4a", 0, 0.336, 0.429], ["Nb", "4a", 0, 0.4362, 0.9933], ["O", "4a", 0, 0.0548, 0.5319], ["O", "4a", 0, 0.1524, 0.9735], ["O", "4a", 0, 0.286, 0.6326], ["O", "4a", 0, 0.2993, 0.1858], ["O", "4a", 0, 0.3876, 0.7909], ["O", "4a", 0, 0.4046, 0.2865], ["O", "4a", 0, 0.4916, 0.8029]]}}, "notes_on_the_results": {"notes": ["Through its 12 O, Ba1 shares faces with 5 Ba and 8 Nb, and corners with 8 Ba. Through its 9 O, Ba2 shares faces with 3 Ba and 2 Nb, edges with 4 Ba and 1 Nb, and corners with 2 Ba and 4 Nb. Through its 6 O, Nb1 shares faces with 4 Ba, an edge with 1 Ba, and corners with 2 Ba and 4 Nb (Nb–O–Nb 149 to 170°). Through its 6 O, Nb2 shares faces with 6 Ba, and corners with 2 Ba and 6 Nb (Nb–O–Nb 149 to 175°).", "No moments survive from a start with parallel spins.", "The band gap is indirect, from the zone-boundary point k = (0.5, 0.5, 0) to Γ. The least direct gap lies at Γ. Here k is in the reciprocal axes of the conventional cell."]}, "run_times": {"relaxation_and_ground_state": ["The learned potential PET-MAD, first guess at the structure, which DFT may not use (22 atoms): 15 s on 4 vCPUs (AMD EPYC).", "r²SCAN single point, 2 runs (22 atoms): 37 s (40 k-points, spin-polarised) and 42 s (120 k-points) on 4 vCPUs (AMD EPYC).", "r²SCAN relaxation (22 atoms, 40 k-points, 9 steps): 20 s on 16 vCPUs (AMD EPYC).", "r²SCAN single point with band energies (22 atoms, 40 k-points, bands at 44 k-points): 16 s on 16 vCPUs (AMD EPYC).", "r²SCAN single point with band energies (22 atoms, 40 k-points, bands at 14 k-points): 25 s on 4 vCPUs (AMD EPYC).", "Together these used 18 vCPU-minutes."]}}